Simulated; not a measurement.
{"formula": "MgHfCo4", "space_group": "F-43m", "property": "electric field gradients and quadrupole couplings", "method": {"name": "r²SCAN", "program": "dft", "known_error": "In our tests on 74 crystals, none a known magnet or with a U, 83 quadrupole couplings lay typically 10% from the measured ones, but small ones can be far off, and in four salts with nearly degenerate d orbitals Fe's Mössbauer splittings were mostly 1.6 to 3 times too large."}, "notes": ["The gradients are for atoms at rest. Vzz is the tensor's principal value of largest size. A coupling is the size of eQVzz/h, for the isotope's tabulated quadrupole moment Q (Stone, IAEA, INDC(NDS)-0833, 2021).", "Spin–orbit coupling is left out, which can move the gradients at and beside Hf. In our tests it moved some heavy elements' by next to nothing, and Bi's in Bi₂Se₃ by over half.", "The gradients are those of the magnetic state, whose order, uneven filling of the orbitals or slight distortion can give a site a gradient or an asymmetry that the structure's symmetry forbids. Where it makes a site's atoms differ, the largest is given. An NQR line leaves out the hyperfine field of that order, which would split it.", "The remaining notes are on the crystal's structure and ground state.", "r²SCAN puts the magnetic metals Cr, Fe and Co too low in energy beside many of their compounds, so one that has been made can seem unstable, most of all where that element is among its competing phases.", "r²SCAN can give a metal moments that are too large, or that the real one lacks, and can choose the wrong order."], "values": {"sites": {"Mg": {"Vzz_1e21_V_per_m2": 0.0}, "Hf": {"Vzz_1e21_V_per_m2": 0.0}, "Co": {"Vzz_1e21_V_per_m2": -3.36, "asymmetry": 0.0, "Vzz_axis": "along ⟨111⟩", "isotope": "59Co", "quadrupole_coupling_size_MHz": 34.2, "highest_NQR_line_MHz": 7.32}}}, "structure": {"cell": {"a": 6.836}, "sites": [["Mg", "4a", 0, 0, 0], ["Hf", "4c", 0.25, 0.25, 0.25], ["Co", "16e", 0.6245, 0.6245, 0.6245]], "relaxed_in": "r²SCAN", "starting_structure": "a calculated one from the Open Quantum Materials Database"}, "ground_state": {"method": "r²SCAN", "program": "dft", "energy_above_hull_meV_per_atom": 10, "magnetic_order": "ferromagnetic"}, "notes_on_the_results": {"notes": ["Among the atoms of Co, Vzz lies along 4 different directions.", "By Löwdin's projections, Co's d orbitals hold 7.82 electrons, and dxy + dx²−y² − (dxz + dyz)/2 − dz² is +0.09, with z along the axis of Vzz. These counts move charge from anions to cations, so they compare only between sites with like neighbours, and to about 0.03 electron. A positive imbalance makes Vzz more positive, but uneven p orbitals, which aren't counted, often outweigh it."]}, "run_times": {"this_property": ["r²SCAN single point with electric field gradients (6 atoms, 17×17×17 k-mesh, spin-polarised): 52 s on 16 vCPUs (AMD EPYC).", "r²SCAN single point with electric field gradients (6 atoms, 13×13×13 k-mesh, spin-polarised): 77 s on 4 vCPUs (AMD EPYC).", "r²SCAN single point (6 atoms, 10×10×10 k-mesh, spin-polarised): 54 s on 4 vCPUs (AMD EPYC).", "Together these used 23 vCPU-minutes."]}}